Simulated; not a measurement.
{"material": "amorphous Hf₆₇Si₂₇Al₆ oxide", "family": "amorphous high-κ oxides", "design": {"base": "Hf", "second": "Si", "second_percent": 27, "third": "Al", "third_percent": 6, "fourth": null, "fourth_percent": 0, "nitrogen": 0}, "nominal_atomic_percent": {"Al": 2.02, "Hf": 22.56, "O": 66.33, "Si": 9.09}, "method": "One cell of this glass, which learned potentials quenched from the melt and DFT then relaxed. One cell's values scatter about the glass's. Springs kept the hot anions from pairing. So fast a quench leaves more disorder than a real glass has, and the composition may really crystallise or unmix. VASP then calculated the cells in r²SCAN+rVV10 at one k-point, without spin. A cell counts as relaxed if no force is over 0.15 eV/Å. A learned potential proposes how the ions follow a strain or a field, and directions in which it slides are pinned. That can leave one cell's modulus a fifth too high. The moduli are Voigt's averages, an upper bound. Neighbours are counted within 1.32 times the cation's usual distance to its three nearest anions, and their means are over the cations. The mean bond length averages each kind of bond's median. The formation energy is from the elements' crystals and molecules, whose runs had their own cutoff and k-meshes, with no correction. The electrons' responses are plain r²SCAN's. The spectrum is of independent electrons on a finer mesh, with the empty bands raised by HSE06's shift. Tauc's line is fitted where α is 30,000 to 200,000 per cm, and no gap is given where it ends well below the cells' lowest transitions. The index is at 633 nm, from ε∞ in a finite field, with that spectrum's dispersion.", "check_against_measurements": {"summary": "Against measurements on dense films and bulk glasses of oxides and oxynitrides, this method's mean error, and its root-mean-square error in a change, were: density 1% low and 5% (45 cases); Young's modulus 18% low and 21% (29 cases); index 1% high and 3% (34 cases); dielectric constant κ 3% low and 37% (76 cases); Tauc gap 13% low and 23% (31 cases, and 1 with no value). Over amorphous materials of all sorts, they were 1% high and 2% for 50 bond lengths, and 1% high and 13% for 53 coordination numbers. No formation energy or thermal conductivity was compared.", "properties": {"density": {"bar": "met", "least_change_taken_as_resolved": "12%"}, "Young's modulus": {"bar": "missed, with an error in a change of 21% (23% among films), against a bar of 11% and 64% for predicting no change", "least_change_taken_as_resolved": "26%"}, "refractive index": {"bar": "missed, with an error in a change of 4.1% among films, against a bar of 3.5% and 19% for predicting no change", "least_change_taken_as_resolved": "7%"}, "dielectric constant κ": {"bar": "missed, with an error in a change of 37% (45% among films), against a bar of 15% and 90% for predicting no change", "least_change_taken_as_resolved": "57%"}, "Tauc gap": {"bar": "missed, with an error in a change of 23%, against a bar of 9% and 39% for predicting no change", "least_change_taken_as_resolved": "26%"}, "mean bond length": {"bar": "missed, with an error in a change of 2.7% among films, against a bar of 2% and 22% for predicting no change", "least_change_taken_as_resolved": "4%"}, "mean coordination number": {"bar": "missed, with an error in a change of 13% (15% among films), against a bar of 10% and 69% for predicting no change", "least_change_taken_as_resolved": "17%"}}}, "atoms_in_the_cell": {"Al": 2, "Hf": 22, "O": 65, "Si": 9}, "density_g_per_cm3": 7.08, "youngs_modulus_gpa": 91.384, "mean_coordination": 5.515, "mean_bond_length_angstrom": 1.994, "formation_energy_ev_per_atom": -3.445, "bulk_modulus_gpa": 87.204, "shear_modulus_gpa": 34.475, "failures": [], "structure_from_the_learned_potential": {"cubic_cell_side_angstrom": 10.784, "positions_angstrom": {"Al": [[8.942, 0.699, 3.469], [9.726, 1.626, 9.048]], "Hf": [[5.638, 4.903, 6.603], [9.529, 5.184, 9.286], [3.704, 8.136, 3.326], [8.341, 8.385, 2.463], [0.888, 7.885, 4.647], [2.7, 9.458, 9.793], [5.876, 0.033, 3.021], [9.241, 8.964, 9.47], [0.454, 1.154, 1.575], [8.206, 2.755, 6.359], [1.26, 3.486, 9.713], [8.707, 6.954, 6.651], [6.984, 5.139, 1.176], [10.154, 10.478, 6.639], [4.104, 3.446, 0.291], [0.388, 4.574, 6.62], [3.331, 2.167, 4.706], [2.898, 9.764, 6.634], [2.735, 6.258, 8.517], [6.726, 2.97, 3.485], [0.529, 8.257, 1.387], [3.207, 1.815, 7.808]], "O": [[8.172, 1.925, 4.555], [5.105, 0.093, 5.013], [3.338, 7.388, 10.228], [9.721, 1.635, 7.112], [4.592, 0.088, 7.479], [1.668, 3.151, 7.619], [6.861, 3.934, 5.229], [7.329, 1.27, 2.435], [10.585, 6.541, 5.723], [4.207, 1.58, 1.197], [2.44, 0.92, 5.964], [10.031, 10.671, 8.863], [4.648, 9.835, 10.383], [6.963, 1.197, 6.761], [9.91, 10.58, 2.047], [2.831, 8.318, 8.04], [4.279, 7.02, 1.842], [5.617, 8.5, 3.959], [6.836, 6.415, 6.751], [4.267, 2.835, 6.396], [7.398, 9.596, 9.741], [1.792, 8.783, 2.884], [8.065, 7.718, 4.782], [5.573, 2.87, 9.905], [0.123, 1.831, 10.543], [0.711, 5.514, 8.533], [2.948, 2.295, 9.752], [6.575, 9.374, 6.383], [8.059, 1.901, 9.502], [7.417, 6.733, 2.157], [0.065, 4.762, 2.839], [4.981, 1.984, 3.592], [2.164, 5.714, 6.447], [8.952, 7.019, 8.851], [0.932, 9.292, 6.163], [4.025, 10.077, 2.469], [10.204, 7.926, 3.165], [5.728, 3.862, 1.932], [7.587, 9.955, 3.865], [9.864, 10.701, 4.773], [9.149, 8.87, 7.265], [6.932, 3.665, 7.831], [6.655, 9.547, 1.473], [1.275, 6.464, 1.298], [1.889, 3.655, 1.207], [2.194, 1.244, 2.902], [9.321, 8.244, 0.689], [0.803, 8.747, 10.222], [9.199, 4.971, 7.204], [5.977, 7.628, 10.625], [8.318, 4.127, 2.688], [7.779, 4.43, 10.206], [10.201, 3.356, 8.743], [3.064, 8.443, 5.199], [2.799, 4.798, 9.964], [2.278, 6.455, 3.939], [4.456, 5.424, 5.009], [2.063, 10.689, 0.762], [9.923, 3.782, 5.069], [10.117, 2.222, 2.885], [4.415, 5.556, 7.987], [5.153, 5.342, 0.121], [2.223, 0.031, 8.402], [2.248, 3.869, 4.688], [10.609, 4.7, 0.175]], "Si": [[0.859, 4.92, 1.443], [7.045, 3.106, 9.357], [4.613, 6.865, 0.286], [6.141, 9.261, 10.701], [9.764, 3.733, 3.437], [6.884, 8.796, 4.915], [5.867, 0.095, 6.457], [2.867, 5.357, 4.995], [3.184, 0.525, 1.794]]}}, "structure_relaxed_by_dft": {"cubic_cell_side_angstrom": 10.734, "positions_angstrom": {"Al": [[8.942, 0.74, 3.526], [9.646, 1.717, 9.001]], "Hf": [[5.729, 5.128, 6.56], [9.423, 5.276, 9.31], [3.783, 8.009, 3.336], [8.415, 8.4, 2.424], [0.96, 7.662, 4.554], [2.729, 9.349, 9.637], [5.944, 10.719, 2.746], [9.326, 9.019, 9.368], [0.449, 1.22, 1.614], [8.022, 2.695, 6.405], [1.201, 3.527, 9.729], [8.782, 7.071, 6.639], [6.895, 5.098, 1.264], [10.516, 10.605, 6.629], [4.04, 3.407, 0.357], [0.246, 4.494, 6.694], [3.286, 1.853, 4.739], [2.925, 9.628, 6.462], [2.704, 6.194, 8.418], [6.622, 2.911, 3.527], [0.638, 8.364, 1.339], [2.995, 1.695, 7.855]], "O": [[8.087, 1.913, 4.581], [4.473, 10.661, 5.302], [3.325, 7.314, 10.161], [9.664, 1.737, 7.073], [4.453, 0.004, 7.716], [1.536, 3.085, 7.676], [6.801, 3.947, 5.244], [7.348, 1.34, 2.347], [10.54, 6.459, 5.722], [4.193, 1.476, 1.238], [2.052, 0.828, 6.003], [10.06, 0.028, 8.832], [4.656, 9.747, 10.321], [6.614, 1.31, 6.684], [9.909, 10.556, 2.101], [2.886, 8.212, 7.933], [4.437, 6.974, 1.809], [5.704, 8.635, 3.872], [6.839, 6.684, 6.656], [4.078, 2.565, 6.423], [7.416, 9.564, 9.551], [1.906, 8.68, 2.91], [8.156, 7.841, 4.746], [5.516, 2.817, 9.947], [0.056, 1.892, 10.538], [0.678, 5.539, 8.521], [2.841, 2.222, 9.807], [6.53, 9.496, 6.303], [7.95, 1.946, 9.314], [7.506, 6.738, 2.061], [0.008, 4.84, 2.868], [5.067, 1.67, 3.718], [2.13, 5.435, 6.351], [8.909, 7.098, 8.796], [1.024, 9.112, 5.931], [4.05, 9.93, 2.431], [10.251, 7.887, 3.084], [5.564, 3.854, 2.049], [7.628, 10.04, 3.794], [9.925, 0.068, 4.839], [9.408, 8.952, 7.202], [6.8, 3.79, 7.838], [6.731, 9.488, 1.317], [1.303, 6.518, 1.288], [1.84, 3.689, 1.249], [2.172, 1.105, 2.884], [9.381, 8.346, 0.654], [0.826, 8.646, 10.048], [9.06, 5.061, 7.25], [5.993, 7.545, 10.437], [8.208, 4.121, 2.725], [7.708, 4.422, 10.238], [10.087, 3.456, 8.734], [3.178, 8.111, 5.219], [2.805, 4.748, 9.896], [2.309, 6.248, 3.83], [4.482, 5.426, 4.989], [1.999, 10.476, 0.765], [9.829, 3.804, 5.08], [10.063, 2.276, 2.905], [4.418, 5.54, 7.935], [5.131, 5.26, 0.104], [1.995, 10.623, 8.264], [2.486, 3.656, 4.43], [10.533, 4.772, 0.223]], "Si": [[0.841, 4.994, 1.491], [6.936, 3.166, 9.334], [4.636, 6.804, 0.224], [6.174, 9.18, 10.502], [9.672, 3.782, 3.458], [6.951, 8.891, 4.88], [5.591, 0.111, 6.541], [2.902, 5.156, 4.902], [3.155, 0.381, 1.769]]}}, "run_times": ["melt and quench on the learned potential PET-MAD-S 1.6 (with VASP's single points, to correct its pressure), 4 runs (98 to 101 atoms): 3,080 to 4,424 s each on 4 vCPUs (Intel Xeon).", "r²SCAN+rVV10 relaxation in VASP, 6 runs (98 to 101 atoms): 275 to 1,483 s each on 16 vCPUs (AMD EPYC, Intel Xeon).", "r²SCAN response to a field in VASP, 4 runs (98 to 101 atoms): 841 to 1,504 s each on 16 vCPUs (AMD EPYC, Intel Xeon).", "r²SCAN+rVV10 force constants in VASP, 4 runs (98 to 101 atoms): 546 to 656 s each on 16 vCPUs (AMD EPYC, Intel Xeon).", "r²SCAN+rVV10 elastic constants in VASP, 4 runs (98 to 101 atoms): 873 to 1,288 s each on 16 vCPUs (AMD EPYC, Intel Xeon).", "HSE06 levels in VASP, 4 runs (98 to 101 atoms): 173 to 236 s each on 16 vCPUs (AMD EPYC).", "r²SCAN optical spectrum in VASP, 4 runs (98 to 101 atoms): 525 to 817 s each on 16 vCPUs (AMD EPYC).", "r²SCAN+rVV10 elastic constants in VASP, with no result, 2 runs: 893 to 1,303 s each on 16 vCPUs (AMD EPYC).", "melt and quench on the learned potential PET-MAD-S 1.6, 2 runs (98 to 101 atoms): 4,738 to 5,020 s each on 4 vCPUs (Intel Xeon)."]}